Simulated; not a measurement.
{"formula": "Fr2Mn3Cl8", "space_group": "C2/m", "property": "effective masses", "method": {"name": "r²SCAN+U+rVV10 without spin–orbit coupling or phonons, as the bare bands' conductivity masses, averaged over each edge's carriers at 300 K", "program": "The DFT code and BoltzTraP2 26.3.1"}, "notes": ["A carrier's mass is the harmonic mean over directions.", "The distance to the next band is the least at one k-point, among the states within 0.1 eV of the edge.", "The moments are held in their order, which a real crystal may have lost at 300 K. Another order, even of nearly the same energy, can halve or double a heavy mass.", "Values are capped at 50 mₑ. A heavier mass is only rough, and the interpolation's noise can make it far too light.", "These masses can depend strongly on the U, and with the same U two codes differed by a quarter in one of our tests. Real carriers in such a crystal may hop as small polarons, which are left out.", "The remaining notes are on the crystal's structure and ground state.", "Nearly all the compounds of Fr from which the hull is built are copies of like elements' compounds, so a missing competing phase is likelier than usual.", "In our tests on five chlorides and bromides, the gap in r²SCAN with a U was up to 1.5 eV too narrow.", "r²SCAN+U+rVV10 can choose the wrong magnetic order, or give one to a crystal that really has none."], "caution": "Some of these results are doubtful; see the notes after them.", "values": {"electron_mass_mₑ": 0.46, "electron_masses_by_direction_mₑ": {"along b": 0.41, "at 2° from [10−1]": 0.48, "at 20° from the normal to the ab plane": 0.5}, "electron_density_of_states_mass_mₑ": 0.45, "effective_density_of_conduction_states_at_300_K_per_cm3": 7.7e+18, "distance_to_the_next_conduction_band_of_its_spin_eV": 0.45, "hole_mass_mₑ": 18, "hole_masses_by_direction_mₑ": {"along c": 6.7, "along b": "over 50", "normal to the bc plane": "over 50"}, "hole_density_of_states_mass_mₑ": 8.8, "effective_density_of_valence_states_at_300_K_per_cm3": 6.5e+20, "distance_to_the_next_valence_band_of_its_spin_eV": 0.08}, "structure": {"cell": {"a": 16.714, "b": 7.603, "c": 6.584, "beta": 106.39}, "sites": [["Fr", "4i", 0.2615, 0, 0.8286], ["Mn", "2a", 0, 0, 0], ["Mn", "4h", 0, 0.2599, 0.5], ["Cl", "4i", 0.0881, 0, 0.3925], ["Cl", "4i", 0.4027, 0, 0.5439], ["Cl", "8j", 0.0838, 0.2322, 0.8813]], "relaxed_in": "r²SCAN+U+rVV10 (U = 1.7 eV on Mn)", "starting_structure": "a guess, made by putting other elements into another crystal's structure, with its cell estimated from like compounds, by learned potentials and a fit to DFT's volumes"}, "ground_state": {"method": "r²SCAN+U+rVV10", "program": "dft", "energy_above_hull_meV_per_atom": 73, "magnetic_order": "antiferromagnetic"}, "notes_on_the_results": {"notes": ["Holes: 6.66 mₑ along c, 110 along b and 190 normal to the bc plane, with a harmonic mean of 18.3. Their density-of-states mass, with all bands and valleys, is 8.78 mₑ. At the edge's own wavevector, the next band of its spin lies 0.36 eV lower. Among the states within 0.1 eV of the edge, that vertical distance falls to about 0.08 eV.", "The magnetic cell is twice as large as the crystal's primitive cell. That folds the bands, so the next band can be the same one, brought from another wavevector."], "on_the_method": {"known_error": "We have no test on magnets or on bands as narrow as its holes', whose masses depend strongly on the functional and the U, and whose real carriers often hop as small polarons."}}, "run_times": {"this_property": ["r²SCAN+U+rVV10 single point with band energies, 5 runs (26 atoms, 60 k-points, spin-polarised): from 1.9 min (bands at 142 k-points) to 14 min (bands at 320 k-points) on 16 vCPUs, summing to 37 min.", "BoltzTraP2, band interpolation and Boltzmann transport (26 atoms, 10 bands, 369 irreducible k-points): 4 s on 4 vCPUs (Intel Xeon).", "Together these used 9.9 vCPU-hours."]}}